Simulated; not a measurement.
{"formula": "FrKS", "space_group": "P4/nmm", "property": "refractive index and optical absorption", "method": {"name": "r²SCAN+rVV10 by independent particles, moved to HSE06's gap, without excitons, local fields, phonons or spin–orbit coupling", "program": "dft", "known_error": "In our tests on 54 crystals with direct gaps over 1.2 eV, it missed the refractive index measured below the gap by 3% on average, while Abbe numbers were about a quarter too high, and absorption near the edge was often only half the measured."}, "notes": ["The onsets share the error of HSE06's gap. In our tests on 150 semiconductors to which it gave 1 to 4 eV, HSE06 missed the measured gap by 0.3 eV on average, and was up to about 1 eV too narrow in ionic ones.", "The remaining notes are on the crystal's structure and ground state.", "Nearly all the compounds of Fr from which the hull is built are copies of like elements' compounds, so a missing competing phase is likelier than usual.", "The gap in r²SCAN+rVV10 is typically 20 to 30% too narrow, by our tests."], "caution": "Some of these results are doubtful; see the notes after them.", "structure": {"origin_choice": 2, "cell": {"a": 5.11, "c": 8.271}, "sites": [["Fr", "2c", 0.25, 0.25, 0.3606], ["K", "2a", 0.75, 0.25, 0], ["S", "2c", 0.25, 0.25, 0.7806]], "relaxed_in": "r²SCAN+rVV10", "starting_structure": "a guess, made by putting other elements into another crystal's structure, with its cell estimated from like compounds, by learned potentials and a fit to DFT's volumes"}, "values": {"refractive_index_at_long_wavelengths": 1.94, "electronic_permittivity": 3.75, "refractive_index_at_589_nm": 2.02, "refractive_index_at_589_nm_by_polarisation": {"across c": 2.0, "along c": 2.06}, "birefringence_at_long_wavelengths": 0.05, "birefringence_at_589_nm": 0.059, "abbe_number": 14, "onset_of_direct_absorption_at_1_per_μm_eV": 3.26, "onset_above_band_gap_eV": 0.31, "onset_of_direct_absorption_at_10_per_μm_eV": 3.89, "direct_absorption_at_589_nm_per_μm": 0, "efficiency_of_an_ideal_solar_cell_0.5_μm_thick_by_direct_absorption_percent": 2.2}, "ground_state": {"method": "r²SCAN+rVV10", "program": "dft", "energy_above_hull_meV_per_atom": 13, "magnetic_order": "none"}, "notes_on_the_results": {"notes": ["Every transition is moved up by 0.49 eV, which makes the least direct gap 2.95 eV, as in HSE06. That is also its band gap.", "The transition across r²SCAN+rVV10's least direct gap, at Γ, is forbidden or nearly so: its Kane energy 2|p|²/m is under 0.01 eV. The first transition at that point whose mean Kane energy is 1 eV or more lies 0.28 eV higher.", "Direct absorption that is under 1 per μm, but can still matter in a thick piece, begins at the least direct gap of 2.95 eV.", "Some polarisation reaches 1 per μm at 3.25 eV, and at 3.34 eV all of them do, a spread of 0.09 eV. By axis, it is first reached at 3.25 eV across c and 3.34 eV along c.", "Up to 10 eV, the mean ε₂, smoothed by 0.1 eV, has peaks of 7.0 at 5.3 eV, 4.7 at 6.5 eV and 1.9 at 9.2 eV.", "Sunlight (AM1.5G) offers 2.1 mA/cm² above the band gap of 2.95 eV, of which a film 500 nm thick on a mirror, with no reflection at its front, absorbs 0.9. With only the radiative loss of a perfect absorber with that gap, a film's efficiency would be 2.2%.", "Spin–orbit coupling, which is left out, narrows the least direct gap by 0.08 eV, and may move the onsets by as much.", "The remaining notes are on the crystal's structure and ground state.", "The crystal lies 13 meV per atom above another structure of this formula, one built by analogy in space group Pnma."]}, "run_times": {"this_property": ["HSE06 single point with band energies (6 atoms, 75 k-points, bands at 6 k-points): 17 s on 16 vCPUs (AMD EPYC).", "r²SCAN+rVV10 single point with independent-particle optics, 2 runs (6 atoms, 72 k-points): 15 s (1 k-point for the optics, 13 empty bands) and 1.8 min (38 empty bands, k·p interpolation between the k-points) on 4 vCPUs (Intel Xeon).", "Together these used 13 vCPU-minutes."]}}